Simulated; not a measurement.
{"formula": "Ti3O5", "space_group": "C2/c", "property": "orbital make-up of the electronic states", "method": {"name": "r²SCAN+U (U = 1.4 eV on Ti), with Löwdin's projections of the states", "program": "our DFT code", "known_error": "In our tests on eleven compounds of Cr to Ni, VASP's U, which acts on other orbitals than our DFT code's, gave the d states 1 to 9 points more of the valence edge, in one made the lowest empty state another band's, and moved the d states' centre up by up to 0.4 eV and the anion's p down by up to 0.6 in the five where those were compared, while another choice of orbitals often changes a share by 10 to 60% of itself."}, "notes": ["Our DFT code projects the states on free atoms' orbitals, made orthogonal by Löwdin's method, and our own script averages over energy, so counts and shares are approximate.", "A shell's centre is the mean energy of the middle 80% of its filled states, over all its element's atoms, and its marks are the means around their 10% and 90% points. Its count includes its share of the bonds, so a formally empty shell has one too.", "What a shell has below the lowest energy that is counted, as in the 2s bands of N, O and F, is left out, so its count can be short.", "Energies are from the valence-band top, and states are counted down to −12 eV. A shell may have gaps between its marks, so its centre is a mean and needn't be a level. Weight in a distant band can pull a mark far out, and the centre too.", "The U lowers the filled states of the shell that it acts on and raises the empty ones, so these figures depend on its size.", "The shares of the highest filled and the lowest empty state are means over any states that are degenerate with them. Those within 0.3 eV can differ, since a flatter band nearby can outweigh that state.", "The rest of the states lies in shells that aren't named, such as most elements' outer s, or in no orbital, as between the atoms. Most metals' empty p shells aren't projected on, so their neighbours' counts and shares take in part of that weight.", "The remaining notes are on the crystal's structure and ground state.", "r²SCAN+U can choose the wrong magnetic order, or give one to a crystal that really has none.", "A U can give moments to a compound with one d electron that really has none, as it does the metal SrVO₃, and VO₂, whose ions really pair."], "caution": "The crystal's structure or ground state is in some doubt; see the notes after the results.", "structure": {"cell": {"a": 10.406, "b": 5.056, "c": 7.191, "beta": 112.79}, "sites": [["Ti", "4a", 0, 0, 0], ["Ti", "8f", 0.1324, 0.4899, 0.227], ["O", "4e", 0, 0.1877, 0.25], ["O", "8f", 0.0744, 0.3348, 0.942], ["O", "8f", 0.1849, 0.147, 0.6538]], "relaxed_in": "r²SCAN+U (U = 1.4 eV on Ti)", "starting_structure": "a measured one from the Crystallography Open Database"}, "values": {"filled_shells": {"Ti 3d": {"electrons_per_atom": 2.0, "centre_eV": -4.67, "lower_mark_eV": -7.3, "upper_mark_eV": -0.5}, "O 2p": {"electrons_per_atom": 5.0, "centre_eV": -5.54, "lower_mark_eV": -7.3, "upper_mark_eV": -3.9}}, "shares_within_0.3_eV_of_the_valence_band_top_percent": {"Ti 3d": 81, "O 2p": 17, "the rest": 2}, "shares_within_0.3_eV_of_the_conduction_band_bottom_percent": {"Ti 3d": 92, "O 2p": 6, "the rest": 2}, "shares_of_the_highest_filled_state_percent": {"Ti 3d": 77, "O 2p": 21, "the rest": 2}, "shares_of_the_lowest_empty_state_percent": {"Ti 3d": 96, "O 2p": 3, "the rest": 1}, "other_spins_edge_below_the_valence_band_top_eV": 3.49, "other_spins_edge_above_the_conduction_band_bottom_eV": 0.31, "top_and_bottom_have_opposite_spins": false}, "ground_state": {"method": "r²SCAN+U", "program": "our DFT code", "energy_above_hull_meV_per_atom": 5, "magnetic_order": "ferromagnetic", "kind_of_order_is_decided_in_this_method": false}, "notes_on_the_results": {"notes": ["The remaining notes are on the crystal's structure and ground state.", "The crystal lies 5 meV per atom above another structure of this formula, one from the Materials Project in space group C2/m.", "The magnetic order is undecided, since the lowest states are too close to rank with confidence.", "The electrons with a U may settle in several states, and this is the lowest that a search found in this cell."]}, "run_times": {"this_property": ["Our DFT code, r²SCAN+U single point with density of states (16 atoms, 384 k-points, 1,521-point k-mesh for the density of states, spin-polarised): 81 s on 16 vCPUs (AMD EPYC)."]}}